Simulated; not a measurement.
{"formula": "ScZrAuZn", "space_group": "Pmm2", "property": "magnetic ground state among collinear orders", "method": {"name": "r²SCAN", "program": "dft", "known_error": "On metals with no moment on V to Ni or in an f shell in our tests, it told rightly whether a magnet has a net moment or is an antiferromagnet in 4 of 7, gave moments to 7 of 18 that have no magnetic order, and made weak magnets' moments several times too large. Its competing phases and elements may have used any of our builds. Put on one zero, their energies agreed within 0.13 meV per atom in nine of ten, but about one magnetic run in fifty ended in another state."}, "notes": ["The moments are spins alone, and a site's is that within a sphere whose radius is about 0.4 of its atom's shortest bond.", "A label such as Au2 counts that element's sites, in the structure's order.", "The values with spin–orbit coupling rest on a further run, with no atom moved and the spins started along c. All the others leave it out.", "r²SCAN can give a metal moments that are too large, or that the real one lacks, and can choose the wrong order."], "caution": "Some of these results are doubtful; see the notes after them.", "structure": {"cell": {"a": 3.343, "b": 6.745, "c": 6.742}, "sites": [["Sc", "2g", 0, 0.2409, 0], ["Zr", "2g", 0, 0.2663, 0.4891], ["Au", "1c", 0.5, 0, 0.7386], ["Au", "1d", 0.5, 0.5, 0.7869], ["Zn", "1c", 0.5, 0, 0.2603], ["Zn", "1d", 0.5, 0.5, 0.2239]], "relaxed_in": "r²SCAN", "starting_structure": "a calculated one from the Alexandria database"}, "values": {"magnetic_order": "antiferromagnetic", "kind_of_order_is_decided_in_this_method": false, "net_moment_μB_per_formula_unit": 0.0, "site_moments_μB": {"Zr": [0.45, -0.45], "Au2": [0.03, -0.03]}, "with_spin_orbit": {"sizes_of_spin_moments_μB": {"Zr": 0.44}}, "without_it_on_the_same_k_points": {"sizes_of_spin_moments_μB": {"Zr": 0.44}}, "list_of_orders": [{"order": "parallel spins (0.3 μB on Zr)", "energy_meV_per_magnetic_atom": 0}, {"order": "spins opposed in none of the Zr–Zr pairs at 3.35 Å and all at 6.78 Å (0.3 μB on Zr)", "energy_meV_per_magnetic_atom": 5.0}, {"order": "the ground state's order (spins opposed in 1/4 of the Zr–Zr pairs at 3.35 Å and all at 6.78 Å)", "energy_meV_per_magnetic_atom": 7.0}, {"order": "spins opposed in half of the Zr–Zr pairs at 3.35 Å and none at 6.78 Å (0.3 μB on Zr)", "energy_meV_per_magnetic_atom": 12.4}]}, "ground_state": {"method": "r²SCAN", "program": "dft", "energy_above_hull_meV_per_atom": 69}, "notes_on_the_results": {"notes": ["By their coarse meshes of k-points, the list's energies can be several meV off.", "The crystal's relaxation began in space group P4mm with 4 atoms in the primitive cell, and didn't keep that symmetry.", "The magnetic order is undecided, since the lowest states are too close to rank with confidence. One of them has a net moment of 0.7 μB per formula unit, and the values are for another. Spins are parallel out to 3.34 Å, and opposed in all of the Zr–Zr pairs at 3.59 Å and in none at 4.60 Å. The spins form (011) layers 2.2 to 2.5 Å apart, two up and two down. In the usual tetragonal axes of the undistorted crystal, they are (102) layers.", "This is the lowest state found from eight collinear starts. The list's distances and energies, per Zr, are from rougher runs with fewer k-points, on the structure relaxed from parallel spins. With the two compared states relaxed and with the full k-points, this state lies 1.6 meV per Zr below parallel spins. The list leaves out further states, from +21 up."]}}